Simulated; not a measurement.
{"formula": "Mn15O28", "space_group": "P-1", "property": "refractive index and optical absorption", "method": {"name": "r²SCAN+U by independent particles, moved to HSE06's gap, without excitons, local fields, phonons or spin–orbit coupling", "program": "dft", "known_error": "We have no test on magnets, and in our tests on 54 other crystals with direct gaps over 1.2 eV, it missed the refractive index measured below the gap by 3% on average."}, "notes": ["The onsets share the error of HSE06's gap. In our tests on 44 magnetic insulators of 3d metals, HSE06 missed the measured gap, mostly an edge of absorption, by 0.7 eV on average, and was usually too wide.", "Coordinates of k are in the reciprocal axes of the conventional cell.", "The remaining notes are on the crystal's structure and ground state.", "In our tests on oxides, the gap in r²SCAN with a U missed measured ones by 0.5 eV on average, and was about as often too wide as too narrow.", "r²SCAN+U can choose the wrong magnetic order, or give one to a crystal that really has none."], "caution": "Some of these results are doubtful; see the notes after them.", "structure": {"cell": {"a": 7.769, "b": 8.211, "c": 8.754, "alpha": 103.44, "beta": 105.72, "gamma": 104.28}, "sites": [["Mn", "1a", 0, 0, 0], ["Mn", "1c", 0, 0.5, 0], ["Mn", "1f", 0.5, 0, 0.5], ["Mn", "2i", 0.0739, 0.7193, 0.7891], ["Mn", "2i", 0.1433, 0.4295, 0.5671], ["Mn", "2i", 0.2157, 0.1443, 0.351], ["Mn", "2i", 0.2986, 0.8636, 0.1464], ["Mn", "2i", 0.3661, 0.5775, 0.9309], ["Mn", "2i", 0.424, 0.286, 0.7088], ["O", "2i", 0.0365, 0.7484, 1.0048], ["O", "2i", 0.0451, 0.9401, 0.7931], ["O", "2i", 0.0956, 0.4933, 0.8123], ["O", "2i", 0.114, 0.6579, 0.5877], ["O", "2i", 0.1727, 0.2007, 0.5584], ["O", "2i", 0.1857, 0.3597, 0.3338], ["O", "2i", 0.246, 0.9157, 0.3498], ["O", "2i", 0.2619, 0.0792, 0.1443], ["O", "2i", 0.3131, 0.6287, 0.1385], ["O", "2i", 0.339, 0.8025, 0.9365], ["O", "2i", 0.3814, 0.345, 0.9216], ["O", "2i", 0.3998, 0.515, 0.723], ["O", "2i", 0.4488, 0.0579, 0.7053], ["O", "2i", 0.4739, 0.2278, 0.5037]], "relaxed_in": "r²SCAN+U (U = 1.7 eV on Mn)", "starting_structure": "a guess, made by putting other elements into another crystal's structure, and relaxing or resizing it with learned potentials"}, "values": {"refractive_index_at_long_wavelengths": 2.48, "electronic_permittivity": 6.2, "refractive_index_at_589_nm": 3.09, "refractive_index_at_589_nm_by_polarisation": {"at 46° from a": 2.7, "at 45° from c": 3.01, "at 45° from b": 3.28}, "birefringence_at_long_wavelengths": 0.451, "birefringence_at_589_nm": 0.583, "abbe_number": null, "onset_of_direct_absorption_at_1_per_μm_eV": 2.01, "onset_above_band_gap_eV": 0.0, "onset_of_direct_absorption_at_10_per_μm_eV": 2.07, "direct_absorption_at_589_nm_per_μm": 16, "efficiency_of_an_ideal_solar_cell_0.5_μm_thick_by_direct_absorption_percent": 22.7}, "ground_state": {"method": "r²SCAN+U", "program": "dft", "energy_above_hull_meV_per_atom": 65, "magnetic_order": "ferromagnetic"}, "notes_on_the_results": {"notes": ["Every transition is moved up by 1.17 eV, which makes the least direct gap 2.01 eV, as in HSE06. That is also its band gap. The calculated cell is nearly 14 copies of a smaller one, whose bands it folds together, so the least direct gap here may be an indirect gap of that smaller cell.", "The transition across r²SCAN+U's least direct gap, at a point near k = (−0.33, 0.51, 0.17) in this cell's folded zone, is weak: its Kane energy 2|p|²/m is 0.35 eV, as a mean over polarisations. The first transition at that point whose mean Kane energy is 1 eV or more lies 2.37 eV higher. But absorption is strong just above that gap, so the transition across the least direct gap doesn't describe the edge.", "Some polarisation reaches 1 per μm at 2.01 eV, and at 2.25 eV all of them do, a spread of 0.25 eV. The first polarisation lies at 14° from c and the last at 51° from a, 84° apart.", "Up to 9 eV, the mean ε₂, smoothed by 0.1 eV, has peaks of 4.1 at 2.4 eV, 8.4 at 5.2 eV and 5.9 at 6.4 eV.", "Light of 589 nm lies above the direct gap, so the index there is the real part of a complex one, which we haven't tested and which can change fast with the wavelength. The mean index doesn't rise from 656 nm to 486, where it is 2.88 and 2.39, so it has no Abbe number.", "The mean indices, the absorption, its onsets and the efficiency are from n and k averaged over the three principal polarisations, whose permittivities are the eigenvalues of the complex tensor. The electronic permittivity is the mean of those eigenvalues in the static limit, and so needn't be the mean index squared. At 589 nm the three polarisations have indices of 2.68, 3.16 and 3.42, and coefficients 4πk/λ of 1.0, 2.0 and 44 per μm. The principal polarisations aren't all linear here, so their indices differ from those of linear ones, which give the birefringence. The onsets that are given for single polarisations are for linear ones, which needn't be these. Where the polarisations differ much, a real film or powder can be far from their mean, depending on its grains' size and orientation.", "Sunlight (AM1.5G) offers 14.5 mA/cm² above the band gap of 2.01 eV, of which a film 500 nm thick on a mirror, with no reflection at its front, absorbs 14.4. With only the radiative loss of a perfect absorber with that gap, a film's efficiency would be 22.7%. That is as uncertain as the absorption near the edge.", "The shift exceeds the gap that it corrects, so the strength of the absorption near the edge is uncertain. Where that absorption is strong, the index is uncertain too, even at long wavelengths. In a magnet one shift for all transitions is crude, and those within an ion's own shell, which colour many such crystals, are missing."]}, "run_times": {"this_property": ["HSE06 single point with band energies (43 atoms, 18 k-points, bands at 12 k-points, spin-polarised): 2.2 min on 32 vCPUs (AMD EPYC).", "r²SCAN+U single point with independent-particle optics (43 atoms, 96 k-points, 48-point k-mesh for the optics, 409 bands, k·p interpolation between the k-points, spin-polarised): 4.1 min on 16 vCPUs (AMD EPYC).", "r²SCAN+U single point with independent-particle optics (43 atoms, 96 k-points, 1 k-point for the optics, 128 empty bands, spin-polarised): 4.2 min on 16 vCPUs (AMD EPYC).", "Together these used 3.4 vCPU-hours."]}}